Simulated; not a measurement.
{"formula": "MnPd2Au6", "space_group": "C2/m", "property": "altermagnetism and spin splitting", "method": {"name": "r²SCAN", "program": "dft", "known_error": "Its classing of a given order agreed with a second analysis for all 137 antiferromagnets in our tests, so it is as sure as the calculated order and structure."}, "notes": ["The values leave out spin–orbit coupling.", "The remaining notes are on the crystal's structure and ground state.", "r²SCAN can give a metal moments that are too large, or that the real one lacks, and can choose the wrong order."], "structure": {"cell": {"a": 12.251, "b": 3.989, "c": 6.46, "beta": 108.32}, "sites": [["Mn", "2a", 0, 0, 0], ["Pd", "4i", 0.4463, 0, 0.6725], ["Au", "4i", 0.1081, 0, 0.6679], ["Au", "4i", 0.2206, 0, 0.3331], ["Au", "4i", 0.3392, 0, 0.9982]], "relaxed_in": "r²SCAN", "starting_structure": "a calculated one from the Alexandria database"}, "values": {"is_altermagnet": false, "largest_spin_moment_within_a_sphere_μB": 4.3}, "ground_state": {"method": "r²SCAN", "program": "dft", "energy_above_hull_meV_per_atom": 7, "magnetic_order": "antiferromagnetic"}, "notes_on_the_results": {"notes": ["In the calculated order, spins are parallel out to 3.99 Å, and opposed in all of the Mn–Mn pairs at 6.44 Å and in all at 6.46 Å. The real crystal's pattern can be another.", "It isn't an altermagnet, since a translation takes one spin's atoms to the other's, which makes the two spins' bands the same at every k-point. None of the orders that were searched is one."]}}